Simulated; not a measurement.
{"formula": "Na5Tb4Si4O16F", "space_group": "I-4", "property": "Bader charges", "method": {"name": "r²SCAN, with Bader's analysis of the density", "program": "our DFT code", "known_error": "In our tests on ten compounds of lanthanides with 4f in the core, our DFT code's charge on the lanthanide was 0.03 to 0.08 e higher than VASP's, and no other element's differed by more."}, "notes": ["A Bader charge is not an oxidation state: in a salt it's usually smaller, and in an alloy it also counts how the atoms share the space.", "Our own script averages the atoms' charges, and gives any maximum of the density on a bond between two like atoms of a non-metal or metalloid to those atoms.", "The remaining notes are on the crystal's structure and ground state.", "Tb is calculated as trivalent, with its 4f electrons held in the core, so their moment and levels are left out. Its PAW file is pslibrary's, regenerated with an added f projector that was set by agreement with VASP.", "Tb's filled 4f level can really lie above the anions' bands, and narrow the gap greatly.", "The gap in r²SCAN is usually too narrow, unless a real 4f level lies inside it."], "structure": {"cell": {"a": 11.59, "c": 5.411}, "sites": [["Na", "2a", 0, 0, 0], ["Na", "8g", 0.0891, 0.3945, 0.4889], ["Tb", "8g", 0.1157, 0.8177, 0.4761], ["Si", "8g", 0.1036, 0.2471, 0.9891], ["O", "8g", 0.0339, 0.208, 0.7416], ["O", "8g", 0.0486, 0.1853, 0.2313], ["O", "8g", 0.1092, 0.3869, 0.0191], ["O", "8g", 0.2032, 0.7644, 0.0657], ["F", "2b", 0, 0, 0.5]], "relaxed_in": "r²SCAN", "starting_structure": "a calculated one from the Materials Project"}, "values": {"mean_charges_e": {"Na": 0.89, "Tb": 2.25, "Si": 3.3, "O": -1.61, "F": -0.85}, "mean_basin_volumes_Å3": {"Na": 8.6, "Tb": 13.2, "Si": 2.7, "O": 15.3, "F": 11.7}}, "ground_state": {"method": "r²SCAN", "program": "our DFT code", "energy_above_hull_meV_per_atom": 0, "magnetic_order_without_4f_moments": "none"}, "run_times": {"this_property": ["Our DFT code, r²SCAN single point with Bader charges (30 atoms, 160 k-points): 21 s on 16 vCPUs (AMD EPYC)."]}}